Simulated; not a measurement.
{"material": "amorphous Ge₈As₇Se₇₈S₇", "family": "selector and phase-change alloys", "design": {"base": "Se", "second": "S", "second_percent": 7, "third": "Ge", "third_percent": 8, "fourth": "As", "fourth_percent": 7}, "nominal_atomic_percent": {"As": 7.0, "Ge": 8.0, "S": 7.0, "Se": 78.0}, "method": "One cell of this glass, which learned potentials quenched from the melt and DFT then relaxed. One cell's values scatter about the glass's. The melts were cooled under a load, which was chosen to bring six trial glasses near their measured densities. So fast a quench leaves more disorder than a real glass has, and the composition may really crystallise or unmix. VASP then calculated the cells in r²SCAN+rVV10 at one k-point, without spin. A cell counts as relaxed if no force is over 0.15 eV/Å. A learned potential proposes how the ions follow a strain or a field, and directions in which it slides are pinned. That can leave one cell's modulus a fifth too high. The moduli are Voigt's averages, an upper bound. Neighbours are counted within 0.4 Å of the sum of their covalent radii but not across four-membered rings, and their means are over the atoms. The mean bond length averages each kind of bond's median. The formation energy is from the elements' crystals and molecules, whose runs had their own cutoff and k-meshes, with no correction. The electrons' responses are plain r²SCAN's. The spectrum is of independent electrons on a finer mesh, with the empty bands raised by HSE06's shift. Tauc's line is fitted where α is 100,000 to 400,000 per cm. The index is at 1550 nm, from that spectrum alone. The index leaves out the defects' absorption, below the Tauc gap or under 0.25 eV in r²SCAN. A nearly gapless cell's index can be a fifth from the others'.", "check_against_measurements": {"summary": "Against measurements on chalcogenide films and glasses, this method's mean error, and its root-mean-square error in a change, were: density 3% low and 4% (32 cases, and 1 with no value); Young's modulus 14% low and 20% (32 cases); index 7% high and 11% (18 cases); dielectric constant κ 4% high and 24% (8 cases, and 2 with no value); Tauc gap 22% low and 29% (27 cases). Over amorphous materials of all sorts, they were 1% high and 2% for 50 bond lengths, and 1% high and 13% for 53 coordination numbers. Between like materials the Tauc gap did no better than predicting no change. There were too few cases to judge dielectric constant κ. No formation energy or thermal conductivity was compared.", "properties": {"density": {"bar": "met", "least_change_taken_as_resolved": "10%"}, "Young's modulus": {"bar": "missed, with an error in a change of 20%, against a bar of 13% and 44% for predicting no change", "least_change_taken_as_resolved": "22%"}, "refractive index": {"bar": "missed, with an error in a change of 11%, against a bar of 3.5% and 22% for predicting no change", "least_change_taken_as_resolved": "13%"}, "mean bond length": {"bar": "missed, with an error in a change of 2.7% among films, against a bar of 2% and 22% for predicting no change", "least_change_taken_as_resolved": "4%"}, "mean coordination number": {"bar": "missed, with an error in a change of 13% (15% among films), against a bar of 10% and 69% for predicting no change", "least_change_taken_as_resolved": "17%"}}, "failed": {"Tauc gap, between like materials": "an error in a change of 29%, against a bar of 9% and 24% for predicting no change"}}, "atoms_in_the_cell": {"As": 6, "Ge": 8, "S": 7, "Se": 76}, "density_g_per_cm3": 4.107, "youngs_modulus_gpa": 14.081, "mean_coordination": 2.227, "mean_bond_length_angstrom": 2.359, "formation_energy_ev_per_atom": -0.004, "bulk_modulus_gpa": 11.787, "shear_modulus_gpa": 5.412, "failures": [], "structure_from_the_learned_potential": {"cubic_cell_side_angstrom": 14.336, "positions_angstrom": {"As": [[8.149, 2.164, 0.233], [14.093, 7.685, 9.515], [4.683, 6.349, 13.3], [11.75, 1.034, 9.102], [9.705, 10.354, 12.96], [2.808, 3.733, 11.16]], "Ge": [[0.424, 10.367, 10.972], [10.59, 6.552, 8.383], [14.16, 3.211, 9.795], [4.545, 0.603, 1.833], [13.06, 4.812, 6.436], [8.361, 8.753, 6.626], [10.119, 12.277, 10.243], [8.983, 7.234, 14.264]], "S": [[0.812, 4.832, 10.946], [5.641, 1.456, 10.368], [7.125, 8.17, 13.436], [10.921, 4.789, 7.022], [12.269, 4.786, 13.752], [10.731, 10.265, 10.95], [8.487, 1.921, 12.312]], "Se": [[10.928, 8.468, 13.84], [13.623, 6.394, 2.138], [3.615, 9.471, 6.758], [11.773, 12.592, 4.412], [7.962, 12.999, 10.926], [0.672, 1.04, 10.374], [5.078, 4.092, 2.272], [0.338, 8.164, 11.822], [3.197, 8.087, 14.115], [13.924, 11.976, 12.545], [8.774, 12.598, 2.505], [10.105, 1.443, 4.437], [4.298, 7.126, 11.051], [3.107, 7.117, 7.132], [1.629, 6.747, 5.41], [7.238, 4.426, 0.087], [0.895, 11.103, 14.286], [9.827, 8.314, 3.28], [14.295, 5.111, 0.246], [0.289, 0.865, 3.059], [10.27, 11.904, 7.891], [8.195, 0.118, 3.761], [13.111, 3.587, 4.411], [2.793, 10.586, 10.786], [7.386, 6.621, 7.014], [8.171, 9.532, 4.381], [11.61, 1.595, 1.249], [0.323, 3.357, 7.476], [3.875, 2.478, 7.52], [0.773, 1.401, 12.727], [7.242, 10.567, 7.729], [6.826, 10.922, 11.17], [3.269, 4.392, 13.401], [11.952, 2.636, 13.452], [14.27, 9.941, 3.272], [6.843, 3.035, 11.287], [1.677, 13.522, 3.621], [9.277, 3.457, 3.598], [13.206, 14.269, 1.311], [7.399, 3.303, 5.127], [8.922, 5.265, 12.966], [3.267, 12.852, 10.517], [9.358, 13.923, 6.999], [5.945, 1.733, 8.168], [6.126, 0.835, 0.053], [4.273, 8.394, 3.366], [8.665, 6.569, 2.201], [11.832, 3.171, 10.215], [6.859, 9.926, 0.432], [5.177, 13.637, 3.759], [0.816, 12.405, 5.691], [11.686, 13.895, 11.027], [11.947, 6.767, 10.29], [10.673, 8.599, 7.184], [13.209, 13.489, 6.141], [5.157, 9.719, 8.479], [8.848, 13.212, 0.202], [11.923, 5.125, 3.105], [3.91, 13.1, 8.214], [3.393, 10.553, 3.037], [5.501, 11.623, 2.64], [13.733, 7.094, 6.127], [5.894, 4.861, 4.348], [9.378, 1.189, 8.691], [5.654, 11.174, 13.135], [10.901, 12.206, 14.016], [8.342, 6.294, 9.136], [13.967, 9.395, 1.009], [13.692, 10.014, 8.885], [3.05, 1.004, 13.16], [3.387, 2.509, 2.67], [12.251, 10.339, 4.451], [3.086, 13.617, 0.456], [2.618, 0.35, 7.204], [2.814, 7.276, 1.912], [4.405, 5.069, 9.943]]}}, "structure_relaxed_by_dft": {"cubic_cell_side_angstrom": 14.315, "positions_angstrom": {"As": [[8.148, 2.178, 0.255], [14.113, 7.634, 9.5], [4.75, 6.404, 13.268], [11.753, 0.991, 9.089], [9.739, 10.326, 13.021], [2.84, 3.747, 11.134]], "Ge": [[0.478, 10.349, 10.979], [10.6, 6.489, 8.398], [14.162, 3.226, 9.763], [4.463, 0.657, 1.758], [13.059, 4.845, 6.418], [8.348, 8.682, 6.658], [10.081, 12.202, 10.207], [8.994, 7.2, 14.283]], "S": [[0.822, 4.823, 10.973], [5.646, 1.361, 10.429], [7.219, 8.283, 13.437], [10.929, 4.73, 7.028], [12.226, 4.72, 13.724], [10.672, 10.19, 10.961], [8.548, 1.936, 12.315]], "Se": [[10.959, 8.427, 13.914], [13.527, 6.422, 2.116], [3.556, 9.432, 6.773], [11.566, 12.611, 4.311], [7.895, 12.962, 10.774], [0.711, 1.034, 10.258], [4.998, 4.146, 2.182], [0.427, 8.134, 11.804], [3.287, 8.199, 14.031], [13.939, 11.959, 12.546], [8.725, 12.575, 2.419], [10.013, 1.463, 4.468], [4.388, 7.114, 10.99], [3.129, 7.034, 6.923], [1.558, 6.772, 5.277], [7.186, 4.418, 0.056], [0.933, 11.072, 14.282], [9.832, 8.274, 3.281], [14.235, 5.16, 0.212], [0.413, 0.806, 3.071], [10.323, 11.861, 7.86], [8.146, 0.113, 3.687], [13.128, 3.582, 4.416], [2.854, 10.62, 10.874], [7.397, 6.537, 7.066], [8.162, 9.47, 4.403], [11.603, 1.528, 1.346], [0.39, 3.457, 7.462], [3.984, 2.431, 7.542], [0.734, 1.323, 12.616], [7.199, 10.509, 7.72], [6.731, 10.947, 11.252], [3.288, 4.457, 13.352], [11.967, 2.548, 13.531], [14.189, 10.004, 3.238], [6.881, 2.975, 11.27], [1.705, 13.385, 3.691], [9.157, 3.457, 3.616], [13.26, 14.225, 1.358], [7.23, 3.236, 5.079], [8.908, 5.258, 12.944], [3.248, 12.883, 10.525], [9.344, 13.88, 6.993], [5.973, 1.538, 8.214], [6.137, 0.826, 0.061], [4.222, 8.498, 3.369], [8.65, 6.511, 2.228], [11.843, 3.112, 10.243], [6.942, 9.928, 0.585], [5.091, 13.788, 3.747], [0.61, 12.332, 5.731], [11.659, 13.827, 11.01], [11.974, 6.731, 10.299], [10.669, 8.541, 7.202], [13.087, 13.579, 5.995], [5.111, 9.67, 8.479], [8.923, 13.222, 0.132], [11.898, 5.089, 3.106], [3.809, 13.036, 8.164], [3.319, 10.671, 3.11], [5.484, 11.716, 2.773], [13.66, 7.141, 6.119], [5.752, 4.822, 4.312], [9.357, 1.115, 8.729], [5.721, 11.243, 13.303], [10.981, 12.206, 13.991], [8.362, 6.25, 9.194], [13.91, 9.407, 0.989], [13.758, 9.98, 8.878], [3.048, 1.059, 13.07], [3.264, 2.585, 2.492], [12.137, 10.392, 4.379], [3.131, 13.585, 0.322], [2.589, 0.368, 7.187], [2.817, 7.416, 1.854], [4.499, 5.053, 9.919]]}}, "run_times": ["melt and quench on a learned NEP in LAMMPS, and an anneal on PET-MAD-S 1.6, 6 runs (97 to 103 atoms): 740 to 1,016 s each on 4 vCPUs (AMD EPYC).", "r²SCAN+rVV10 relaxation in VASP, 6 runs (97 to 103 atoms): 473 to 5,413 s each on 16 vCPUs (AMD EPYC, Intel Xeon).", "r²SCAN response to a field in VASP, with no result: 222 s on 16 vCPUs (AMD EPYC).", "r²SCAN+rVV10 elastic constants in VASP, 5 runs (97 to 103 atoms): 658 to 1,374 s each on 16 vCPUs (AMD EPYC).", "HSE06 levels in VASP, 4 runs (97 to 103 atoms): 169 to 237 s each on 16 vCPUs (AMD EPYC, Intel Xeon).", "r²SCAN optical spectrum in VASP, 4 runs (97 to 103 atoms): 422 to 733 s each on 16 vCPUs (AMD EPYC, Intel Xeon).", "r²SCAN response to a field in VASP, 3 runs (97 to 103 atoms): 1,691 to 2,890 s each on 16 vCPUs (AMD EPYC, Intel Xeon).", "r²SCAN+rVV10 force constants in VASP, 3 runs (97 to 103 atoms): 770 to 1,030 s each on 16 vCPUs (AMD EPYC, Intel Xeon).", "r²SCAN+rVV10 elastic constants in VASP, with no result: 1,188 s on 16 vCPUs (AMD EPYC)."]}